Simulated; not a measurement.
{"formula": "Cu3PS4", "space_group": "Pmn2_1", "property": "relaxed structure and ground state", "method": {"name": "B3LYP", "program": "dft", "in_general": "The crystal is relaxed with density functional theory in a plane-wave PAW code, using B3LYP, a hybrid functional that was fitted to molecules, with a fifth of exact exchange, with spin. DFT starts from a learned potential's guess (PET-MAD or PET-OMat) where that lies near the starting structure, and from the starting structure too where the guess goes far. A few collinear magnetic orders are tried wherever a moment survives, and the relaxation keeps the starting symmetry unless such an order lowers it. All this is at 0 K, for perfectly ordered crystals, without zero-point energy, spin–orbit coupling, a Hubbard U or long-range dispersion forces. Here r²SCAN relaxes each crystal first and searches its magnetic orders. B3LYP then relaxes it again on a coarser k-mesh, and its energy is corrected to the usual mesh by the change that r²SCAN shows between the two. In HSE06, where we tested it, that leaves an error of about 2 meV per atom in an insulator, and up to 20 in a metal. Where both functionals give a crystal no moments and a gap of over 0.15 eV, and r²SCAN shows that the coarser mesh displaces its structure, that is corrected in the same way."}, "values": {"volume_Å3_per_atom": 18.58, "density_g_per_cm3": 3.91, "formation_energy_eV_per_atom": -0.394, "band_gap_eV": 2.57, "least_direct_gap_eV": 2.6, "magnetic_order": "none"}, "structure": {"cell": {"a": 7.448, "b": 6.459, "c": 6.18}, "sites": [["Cu", "2a", 0, 0.1464, 0], ["Cu", "4b", 0.247, 0.324, 0.4941], ["P", "2a", 0, 0.824, 0.5033], ["S", "2a", 0, 0.1276, 0.619], ["S", "2a", 0, 0.8181, 0.1652], ["S", "4b", 0.2307, 0.6716, 0.6157]], "relaxed_in": "B3LYP", "starting_structure": "a measured one from the Crystallography Open Database", "before_relaxation": {"space_group": "Pmn2_1", "cell": {"a": 7.282, "b": 6.339, "c": 6.075}, "sites": [["Cu", "2a", 0, 0.1475, 0], ["Cu", "4b", 0.2456, 0.3216, 0.489], ["P", "2a", 0, 0.8234, 0.5016], ["S", "2a", 0, 0.1281, 0.6193], ["S", "2a", 0, 0.8175, 0.1601], ["S", "4b", 0.233, 0.668, 0.6119]]}}, "measured": ["Measured at an unlisted temperature: a = 7.282 Å, b = 6.339 Å and c = 6.075 Å (Zeitschrift für Kristallographie 217, 51, 2002; COD 8104123). The relaxed volume is 6.0% larger. In the measured cell, the relaxed fractional coordinates put every atom within 0.03 Å of its measured place."], "notes_on_the_results": {"notes": ["Relaxed Cu₃PS₄: space group Pmn2_1, 16 atoms in the primitive cell, 18.58 Å³ per atom, 3.91 g/cm³", "Neighbours: Cu1 has 4 S (1 at 2.35, 1 at 2.36 and 2 at 2.43 Å) [CuS₄ tetrahedron]. Cu2 has 4 S at 2.34 to 2.37 Å [CuS₄ tetrahedron, angles 106 to 113°]. P has 4 S (2 at 2.09 and 2 at 2.10 Å). S1 has 1 P at 2.09 Å and 3 Cu at 2.36 Å. S2 has 1 P at 2.09 Å and 3 Cu at 2.35 Å. S3 has 1 P at 2.10 Å and 3 Cu (1 at 2.34, 1 at 2.37 and 1 at 2.43 Å). The shortest Cu–Cu distance is 3.58 Å.", "Formation energy: −0.394 eV per atom, from fcc Cu (space group Fm-3m), black P (space group Cmce; measured enthalpies usually start from red P or else from white P, which lies higher) and orthorhombic S₈ (space group Fddd).", "Magnetism: no moments.", "r²SCAN had relaxed the crystal to 17.14 Å³ per atom.", "Band gap (B3LYP): 2.57 eV, indirect, from the zone-boundary point k = (0, 0.5, 0) to Γ. The least direct gap is 2.60 eV, at Γ. On this structure r²SCAN's gap is 1.30 eV, and its least direct gap is 1.34 eV. Here k is in the reciprocal axes of the conventional cell."]}, "run_times": {"this_calculation": ["r²SCAN single point, 4 runs (16 atoms): from 14 s (3×3×3 k-mesh) to 53 s (192 k-points) on 4 vCPUs, summing to 99 s.", "r²SCAN relaxation (16 atoms, 36 k-points, 5 steps): 13 s on 4 vCPUs (AMD EPYC).", "B3LYP relaxation (16 atoms, 3×3×3 k-mesh, 6 steps): 91 s on 16 vCPUs (Intel Xeon).", "r²SCAN single point with band energies (16 atoms, 36 k-points, bands at 72 k-points): 15 s on 16 vCPUs (AMD EPYC).", "r²SCAN single point with band energies (16 atoms, 36 k-points, bands at 15 k-points): 33 s on 4 vCPUs (Intel Xeon).", "B3LYP single point with band energies (16 atoms, 54 k-points, bands at 4 k-points): 37 s on 16 vCPUs (AMD EPYC).", "Together these used 48 vCPU-minutes."]}}